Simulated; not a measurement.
{"formula": "Ag2HgSiSe3S", "space_group": "Cm", "property": "dielectric response", "method": {"name": "r²SCAN perturbation theory for the field, and r²SCAN+rVV10 finite displacements for the vibrations, at 0 K", "program": "dft"}, "notes": ["In our tests on crystals that have gaps under 1.5 eV and no Pb or Bi, the electronic permittivity was up to 40% off.", "The indices and the reflectance, at normal incidence, hold well below the gap and above the vibrations, and the polarisability is by Clausius and Mossotti's relation. A single permittivity is a mean over directions, and the single index and the reflectance follow from the mean electronic permittivity. The principal indices are listed lowest first, and the birefringence is their spread.", "Tensors have x along a and y in the plane of a and b, and a Born tensor is that of the atom at its site's listed position, with a row for each direction of the field. An element's sites are numbered in the structure's order.", "The listed frequencies are harmonic, at Γ and transverse, with each degenerate set given once. Stability away from Γ wasn't calculated.", "The static permittivity is for a cell that keeps its shape, so it leaves out any part from a piezoelectric strain.", "The values leave out spin–orbit coupling.", "The remaining notes are on the crystal's structure and ground state.", "r²SCAN+rVV10 puts Cu's and Ag's filled d levels too high, so such a compound's gap is typically 0.6 to 1.1 eV too narrow, and can close."], "caution": "Some of these results are doubtful; see the notes after them.", "structure": {"cell": {"a": 8.233, "b": 8.092, "c": 7.083, "beta": 124.71}, "sites": [["Ag", "4b", 0, 0.2216, 0], ["Hg", "2a", 0.5828, 0, 0.5001], ["Si", "2a", 1.0372, 0, 0.4786], ["Se", "2a", 0.6978, 0, 0.2221], ["Se", "4b", 0.1248, 0.2211, 0.7218], ["S", "2a", 0.1646, 0, 0.2918]], "relaxed_in": "r²SCAN+rVV10", "starting_structure": "a calculated one from the Open Quantum Materials Database"}, "values": {"static_permittivity": 14.4, "electronic_permittivity": 8.11, "ionic_permittivity": 6.25, "refractive_index": 2.85, "principal_refractive_indices": [2.732, 2.811, 2.994], "birefringence": 0.263, "reflectance_below_the_gap": 0.231, "electronic_polarisability_Å3_per_formula_unit": 32.6, "static_permittivity_tensor": [[13.5, 0, 0.2], [0, 19.3, 0], [0.2, 0, 10.3]], "electronic_permittivity_tensor": [[7.77, 0, -0.2], [0, 8.97, 0], [-0.2, 0, 7.59]], "born_charges_e": [{"site": "Ag", "mean": 1.11, "tensor": [[1.07, -0.04, -0.08], [0.14, 1.06, 0], [0.16, 0.07, 1.2]]}, {"site": "Hg", "mean": 2.68, "tensor": [[2.81, 0, -0.51], [0, 3.46, 0], [-0.3, 0, 1.76]]}, {"site": "Si", "mean": 2.84, "tensor": [[3.06, 0, 0.36], [0, 3.09, 0], [-0.56, 0, 2.38]]}, {"site": "Se1", "mean": -1.84, "tensor": [[-2.5, 0, -0.35], [0, -1.22, 0], [-0.2, 0, -1.82]]}, {"site": "Se2", "mean": -1.9, "tensor": [[-1.13, -0.27, -0.05], [-0.1, -3.05, -0.56], [0.13, -0.26, -1.53]]}, {"site": "S", "mean": -2.09, "tensor": [[-3.24, 0, 0.75], [0, -1.35, 0], [0.48, 0, -1.67]]}], "infrared_active_frequencies_cm-1": [14, 31, 41, 45, 56, 63, 109, 110, 122, 148, 163, 168, 168, 178, 191, 239, 248, 267, 373, 384, 509], "permittivity_that_each_adds": [1.41, 0.59, 0.54, 0.16, 0.23, 0.02, 1.0, 0.93, 0.31, 0.0, 0.03, 0.02, 0.12, 0.0, 0.06, 0.05, 0.04, 0.01, 0.31, 0.22, 0.21], "other_optical_frequencies_cm-1": [], "highest_polar_longitudinal_frequency_cm-1": 530}, "ground_state": {"method": "r²SCAN+rVV10", "program": "dft", "energy_above_hull_meV_per_atom": 42, "magnetic_order": "none"}, "notes_on_the_results": {"notes": ["The least direct gap is only 0.70 eV in r²SCAN, whose gaps are usually too narrow, so the electronic permittivity and the figures that follow from it may be too large. In our tests r²SCAN's ε∞ was 7% above measurement in GaAs, but 29% in Cu₂O, whose band edge has d states.", "Of the 6.25 that the ions add to the mean permittivity, 1.41 comes from the vibration at 14 cm⁻¹ (kinetic energy 47% Ag, 35% Hg and 16% Se), 1.00 from that at 109 cm⁻¹ (52% Se, 21% Hg and 21% Ag) and 0.93 from that at 110 cm⁻¹ (35% Se, 27% Ag, 14% Hg and 14% S). The polar vibrations' mean frequency, weighted by what each adds and taken over inverse squares, is 26 cm⁻¹.", "The lowest optical vibration's kinetic energy is 47% Ag, 35% Hg and 16% Se, and the highest one's 62% Si and 36% S.", "The lowest frequency is too near zero to tell whether the crystal would distort, since for such a vibration a real one under 20 cm⁻¹ can't be told from an imaginary one.", "The remaining notes are on the crystal's structure and ground state.", "The crystal's relaxation moved far from the starting structure."], "on_the_method": {"known_error": "In our tests against measurements, in r²SCAN, electronic permittivities over 5, in transition metals' compounds, were typically 16% too high (12 crystals), and static ones under 20 in those compounds were 13% off (10, mostly measured at room temperature)."}}, "run_times": {"this_property": ["r²SCAN+rVV10 finite-difference Γ-point phonons with their ground state, 2 runs (8 atoms): 3.0 min (200 k-points) and 11 min (800 k-points) on 16 vCPUs (AMD EPYC).", "r²SCAN DFPT permittivity and Born charges with their ground state (8 atoms, 200 k-points, further k-points of its own for the field's response): 2.5 min on 16 vCPUs (Intel Xeon).", "Together these used 4.4 vCPU-hours."]}}